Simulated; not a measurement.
{"formula": "NbCr2Si6", "space_group": "C222", "property": "Bader charges", "method": {"name": "r²SCAN, with Bader's analysis of the density", "program": "our DFT code", "known_error": "In our tests on over 100 crystals, our DFT code's and VASP's mean charges of an element differed by 0.01 e in the median, and by about 0.3 e at most, in perchlorates, where our DFT code's match a calculation with all the electrons."}, "notes": ["A Bader charge is not an oxidation state: in a salt it's usually smaller, and in an alloy it also counts how the atoms share the space.", "Our own script averages the atoms' charges, and gives any maximum of the density on a bond between two like atoms of a non-metal or metalloid to those atoms.", "Electrons between the atoms, as in an electride, count as an atom's unless the density has a maximum there.", "The remaining notes are on the crystal's structure and ground state.", "r²SCAN puts the magnetic metals Cr, Fe and Co too low in energy beside many of their compounds, so one that has been made can seem unstable, most of all where that element is among its competing phases.", "r²SCAN can give a metal moments that are too large, or that the real one lacks, and can choose the wrong order."], "caution": "The crystal's structure or ground state is in some doubt; see the notes after the results.", "values": {"mean_charges_e": {"Nb": 0.76, "Cr": 0.52, "Si": -0.3}, "mean_basin_volumes_Å3": {"Nb": 12.9, "Cr": 10.4, "Si": 13.5}}, "structure": {"cell": {"a": 4.58, "b": 7.823, "c": 6.392}, "sites": [["Nb", "2a", 0, 0, 0], ["Cr", "4k", 0.25, 0.25, 0.6612], ["Si", "4g", 0, 0.335, 0], ["Si", "8l", 0.24, 0.4163, 0.34]], "relaxed_in": "r²SCAN", "starting_structure": "a guess, made by putting other elements into a known structure and scaling its cell"}, "ground_state": {"method": "r²SCAN", "program": "our DFT code", "energy_above_hull_meV_per_atom": 87, "magnetic_order": "antiferromagnetic", "kind_of_order_is_decided_in_this_method": false}, "notes_on_the_results": {"notes": ["The remaining notes are on the crystal's structure and ground state.", "The magnetic order is undecided, since the lowest states are too close to rank with confidence."]}, "run_times": {"this_property": ["Our DFT code, r²SCAN single point with Bader charges (18 atoms, 384 k-points, spin-polarised): 42 s on 16 vCPUs (AMD EPYC)."]}}